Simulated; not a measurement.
{"formula": "C18H16N6", "space_group": "P2_1/c", "property": "band gap", "method": {"name": "HSE06, without phonons or spin–orbit coupling, but for the values that name the coupling", "program": "dft", "known_error": "In our tests on crystals of molecules or rare-gas atoms, HSE06's gap was 2 to 4.6 eV narrower than our G₀W₀'s and 3.8 narrower than one measured band gap, though 0.3 above one edge of absorption."}, "notes": ["HSE06's band edges were sought on its k-mesh, at points where the ground state's bands lie at or near their edges, and where its own levels pointed to a narrower gap. So a place that symmetry doesn't fix is usually taken from those bands, and is only rough.", "Coordinates of k are in the reciprocal axes of the conventional cell."], "structure": {"cell": {"a": 5.078, "b": 16.621, "c": 9.003, "beta": 98.18}, "sites": [["C", "4e", 0.0791, 0.1029, 0.0306], ["C", "4e", 0.0758, 0.6616, 0.2567], ["C", "4e", 0.0941, 0.1079, 0.186], ["C", "4e", 0.0945, 0.0308, 0.5277], ["C", "4e", 0.1026, 0.6509, 0.5587], ["C", "4e", 0.2538, 0.7061, 0.3556], ["C", "4e", 0.2884, 0.0563, 0.2855], ["C", "4e", 0.3153, 0.1192, 0.669], ["C", "4e", 0.4059, 0.1235, 0.5328], ["H", "4e", 0.0719, 0.6697, 0.137], ["H", "4e", 0.115, 0.6473, 0.6799], ["H", "4e", 0.2049, 0.062, 0.9781], ["H", "4e", 0.2547, 0.5067, 0.7556], ["H", "4e", 0.3916, 0.7465, 0.3114], ["H", "4e", 0.3775, 0.1539, 0.7694], ["H", "4e", 0.4922, 0.0715, 0.27], ["H", "4e", 0.4524, 0.6624, 1.0103], ["N", "4e", 0.124, 0.0613, 0.6655], ["N", "4e", 0.2674, 0.0664, 0.4436], ["N", "4e", 0.2695, 0.7019, 0.5046]], "relaxed_in": "r²SCAN+rVV10", "starting_structure": "a measured one from the Crystallography Open Database"}, "values": {"band_gap_eV": 4.05, "gap_type": "indirect", "valence_top_at": "zone-boundary point k = (0.5, 0, 0)", "conduction_bottom_at": "zone-boundary point k = (0, 0.5, 0)", "least_direct_gap_eV": 4.15, "least_direct_gap_at": "near k = (0.37, 0.08, 0.04)", "band_gap_with_spin_orbit_eV": 4.05}, "ground_state": {"method": "r²SCAN+rVV10", "program": "dft", "energy_above_hull_meV_per_atom": 214, "band_gap_eV": 3.28, "magnetic_order": "none"}, "notes_on_the_results": {"notes": ["Spin–orbit coupling doesn't change the gap in r²SCAN on this structure, and so is taken not to change HSE06's."]}, "run_times": {"this_property": ["HSE06 single point with band energies (80 atoms, 8 k-points, bands at 6 k-points): 49 s on 32 vCPUs (Intel Xeon).", "r²SCAN single point, 2 runs (80 atoms): 7 s (18 k-points) and 14 s (56 k-points) on 16 vCPUs (AMD EPYC).", "r²SCAN single point with band energies, 3 runs (80 atoms, 18 k-points): from 10 s (bands at 10 k-points) to 43 s (bands at 47 k-points) on 16 vCPUs, summing to 70 s.", "r²SCAN+SOC single point with band energies (80 atoms, 18 k-points, with a search for the band edges over many further k-points): 39 s on 16 vCPUs (Intel Xeon).", "Together these used 61 vCPU-minutes.", "Of these, the runs added for a study of the band edges with spin–orbit coupling (methods run: r²SCAN, r²SCAN+SOC) used 35 vCPU-minutes.", "A calculation may also rest on runs that weren't added for it."]}}